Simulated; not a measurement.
{"formula": "La2Pt3As", "space_group": "Fmmm", "property": "orbital make-up of the electronic states", "method": {"name": "r²SCAN, with Löwdin's projections of the states", "program": "our DFT code", "known_error": "In our tests on 61 crystals, our DFT code and VASP agreed within 0.05 eV on a centre and 1 point on a share nine times in ten, but another choice of orbitals often changes a share by 10 to 60% of itself, and typically moves a centre by 0.1 eV, or by 0.3 for an early metal's d and 0.7 for a metal's p."}, "notes": ["Our DFT code projects the states on free atoms' orbitals, made orthogonal by Löwdin's method, and our own script averages over energy, so counts and shares are approximate.", "A shell's centre is the mean energy of the middle 80% of its filled states, over all its element's atoms, and its marks are the means around their 10% and 90% points. Its count includes its share of the bonds, so a formally empty shell has one too.", "Energies are from the Fermi level, and states are counted down to −12 eV, or −17 for La 5d, As 4s and As 4p. A shell may have gaps between its marks, so its centre is a mean and needn't be a level. Weight in a distant band can pull a mark far out, and the centre too.", "Densities of states are of both spins, and are converged to about 5%, except beside narrow peaks and in dips. Those at the Fermi level are averaged over about 0.1 eV, so beside a steep edge they take in its tail.", "The rest of the states lies in shells that aren't named, such as most elements' outer s, or in no orbital, as between the atoms. Most metals' empty p shells aren't projected on, so their neighbours' counts and shares take in part of that weight.", "The d shell of La is wide enough to take in part of the neighbours' states, so its weight in the filled states and at the Fermi level can be too high.", "The f shell of La is empty in the free atom, so its count is mixed in from other states, and its weight in the filled states and at the Fermi level depends much on the projection.", "These states are calculated without spin–orbit coupling, which would split Pt 5d."], "values": {"filled_shells": {"La 5d": {"electrons_per_atom": 1.9, "centre_eV": -3.11, "lower_mark_eV": -6.4, "upper_mark_eV": -0.7}, "La 4f": {"electrons_per_atom": 0.2, "centre_eV": -2.26, "lower_mark_eV": -4.8, "upper_mark_eV": -0.5}, "Pt 5d": {"electrons_per_atom": 9.0, "centre_eV": -3.41, "lower_mark_eV": -5.1, "upper_mark_eV": -1.6}, "As 4s": {"electrons_per_atom": 1.6, "centre_eV": -11.47, "lower_mark_eV": -11.9, "upper_mark_eV": -5.5}, "As 4p": {"electrons_per_atom": 3.6, "centre_eV": -3.6, "lower_mark_eV": -6.0, "upper_mark_eV": -0.7}}, "states_at_the_fermi_level_per_eV_per_atom": 0.28, "mean_states_per_eV_per_atom_in_ranges_from_the_fermi_level": {"−1.5 to 0 eV": 0.55, "−0.3 to 0 eV": 0.28, "0 to 0.3 eV": 0.54, "0 to 1.5 eV": 0.69}, "shares_at_the_fermi_level_percent": {"La 5d": 38, "Pt 5d": 30, "As 4p": 11, "La 4f": 4, "the rest": 16}, "states_at_the_fermi_level_per_eV_per_atom_of_its_element": {"La 5d": 0.32, "La 4f": 0.037, "Pt 5d": 0.17, "As 4s": 0.005, "As 4p": 0.19}}, "structure": {"cell": {"a": 8.076, "b": 8.849, "c": 15.306}, "sites": [["La", "8f", 0.25, 0.25, 0.25], ["La", "8g", 0.2395, 0, 0], ["Pt", "8i", 0, 0, 0.1705], ["Pt", "16m", 0, 0.2434, 0.4148], ["As", "8i", 0, 0, 0.3339]], "relaxed_in": "r²SCAN", "starting_structure": "a calculated one from the Alexandria database"}, "ground_state": {"method": "r²SCAN", "program": "our DFT code", "energy_above_hull_meV_per_atom": 59, "magnetic_order": "none"}, "notes_on_the_results": {"notes": ["Within 1.5 eV of the Fermi level the density of states, per eV and atom and averaged over about 0.1 eV, is highest (0.86) at −0.75 eV. Within 1.5 eV of the Fermi level it is lowest (0.25) at −0.05 eV."]}, "run_times": {"this_property": ["Our DFT code, r²SCAN single point with density of states (12 atoms, 7×7×7 k-mesh, 12×12×12 k-mesh for the density of states): 98 s on 16 vCPUs (Intel Xeon)."]}}